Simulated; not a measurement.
{"formula": "In2NpCl6", "space_group": "P4_2/mnm", "property": "electric field gradients and quadrupole couplings", "method": {"name": "r²SCAN+U (U = 1 eV on Np)", "program": "dft", "known_error": "In our tests on 74 crystals, none a known magnet or with a U, 83 quadrupole couplings lay typically 10% from the measured ones, but small ones can be far off, and in four salts with nearly degenerate d orbitals Fe's Mössbauer splittings were mostly 1.6 to 3 times too large."}, "notes": ["The gradients are for atoms at rest. Vzz is the tensor's principal value of largest size. A coupling is the size of eQVzz/h, for the isotope's tabulated quadrupole moment Q (Stone, IAEA, INDC(NDS)-0833, 2021). A site's number counts its element's sites in the structure's order.", "Spin–orbit coupling is left out, which can move the gradients at and beside In and Np. In our tests it moved some heavy elements' by next to nothing, and Bi's in Bi₂Se₃ by over half.", "The gradients are those of the magnetic state, whose order, uneven filling of the orbitals or slight distortion can give a site a gradient or an asymmetry that the structure's symmetry forbids. Where it makes a site's atoms differ, the largest is given. An NQR line leaves out the hyperfine field of that order, which would split it.", "The remaining notes are on the crystal's structure and ground state.", "The ground state's moments on neptunium are the spins alone, without the orbital moments that spin–orbit coupling brings. The real moments on neptunium, and their order, may be quite different, or they may vanish.", "r²SCAN+U can choose the wrong magnetic order, or give one to a crystal that really has none."], "caution": "Some of these results are doubtful; see the notes after them.", "values": {"sites": {"In": {"Vzz_1e21_V_per_m2": -1.21, "asymmetry": 0.16, "isotope": "115In", "quadrupole_coupling_size_MHz": 22.6, "highest_NQR_line_MHz": 3.75}, "Np": {"Vzz_1e21_V_per_m2": null}, "Cl1": {"Vzz_1e21_V_per_m2": 6.43, "asymmetry": 0.52, "Vzz_axis": "at right angles to c (towards a neighbouring Np)", "isotope": "35Cl", "quadrupole_coupling_size_MHz": 12.7, "highest_NQR_line_MHz": 6.63}, "Cl2": {"Vzz_1e21_V_per_m2": -5.3, "asymmetry": 0.83, "Vzz_axis": "at right angles to c", "isotope": "35Cl", "quadrupole_coupling_size_MHz": 10.5, "highest_NQR_line_MHz": 5.81}}}, "structure": {"cell": {"a": 6.992, "c": 13.331}, "sites": [["In", "4e", 0, 0, 0.3346], ["Np", "2a", 0, 0, 0], ["Cl", "4f", 0.264, 0.264, 0], ["Cl", "8j", 0.3186, 0.3186, 0.3556]], "relaxed_in": "r²SCAN+U (U = 1 eV on Np)", "starting_structure": "a calculated one from the Open Quantum Materials Database"}, "ground_state": {"method": "r²SCAN+U", "program": "dft", "energy_above_hull_meV_per_atom": 138, "magnetic_order": "antiferromagnetic", "kind_of_order_is_decided_in_this_method": false}, "notes_on_the_results": {"notes": ["In 10²¹ V/m², Vzz comes out as +9.5 (asymmetry 0.41) at Np. That isn't given as a value, since the f shell may be partly filled, and this calculation can't be relied on for which of its orbitals are filled.", "By Löwdin's projections, Cl1's p orbital along the axis of Vzz holds 1.69 electrons, and the two across it 1.84 each on average; Cl2's p orbital along the axis of Vzz holds 1.87 electrons, and the two across it 1.75 each on average. These counts move charge from anions to cations, so they compare only between sites with like neighbours, and to about 0.03 electron. In our tests an imbalance of under 0.2 electron followed the gradient poorly.", "Where the asymmetry is near 1, Vzz's sign and axis say little.", "The remaining notes are on the crystal's structure and ground state.", "The magnetic order is undecided, since the lowest states are too close to rank with confidence.", "The gap depends on the order: in r²SCAN+U and on the same k-points, another state, with a net moment of 3.0 μB per formula unit, has a gap that is 0.13 eV narrower.", "The electrons with a U may settle in several states, and this is the lowest that a search found in this cell."]}, "run_times": {"this_property": ["r²SCAN+U single point with electric field gradients (36 atoms, 32 k-points, spin-polarised): 62 s on 16 vCPUs (AMD EPYC).", "r²SCAN+U single point (36 atoms, 32 k-points, spin-polarised): 79 s on 16 vCPUs (AMD EPYC).", "Together these used 38 vCPU-minutes."]}}